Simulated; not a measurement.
{"property": "core-level binding energies and their shifts (XPS)", "surface": "bare Pt(111)", "species": "O3 (ozone), after a reaction on the surface. It is split into O2 (bonded to the surface's Pt) and O (bonded to the surface's Pt). Within the adsorbate 1 O–O bond opened.", "structure_from": "r²SCAN+rVV10 in our DFT code relaxed it, after a search with a learned potential. That search was for the whole adsorbate and met this product on the way, so other products may lie lower, and the barrier to it wasn't calculated. In that functional it lies at -3.89 eV from the clean slab and the free adsorbate.", "series": ["Core levels of the products of the adsorption of oxidants on bare Pt(111), changing the oxidant", "Core levels of the products of the adsorption of O3 on the close-packed faces of bare metals, changing the metal"], "slab": "The slab was cut from the bulk crystal, with 4 atomic layers. The lowest 2 are held at the bulk's places. Here its cell has 64 Pt and 3 O in all, on 1.07 nm², which makes 0.94 of the added species per nm².", "definition": "A binding energy is the energy that takes one electron out of that atom's core shell, with the other electrons relaxed and the nuclei held, as in the main line of an X-ray photoelectron spectrum (XPS). It counts from the Fermi level. For a shift from a gas, the clean face's work function is added. A shift is this line less the other, so that a positive one is a higher binding energy. Its initial-state part is the change in the depth of the shell's Kohn–Sham level without a hole, and its final-state part is the rest, which is negative where the hole is better screened. Satellites, multiplets and vibrations are left out.", "method": "Plane-wave PAW DFT in VASP 6.6.1, in r²SCAN, RPBE and PBEsol, all on that one structure, with a cutoff of 450 eV, real-space projectors, Gaussian smearing of 0.15 eV, a Γ-centred 3×3 mesh, and the Coulomb kernel cut off across the vacuum. The PAW files are Pt and O. Each energy is the difference of two self-consistent total energies, with and without the hole (ΔSCF). The hole is spherical and has no spin, and the rest of the core is frozen. The runs have no spin. The electron goes to the Fermi level. Our own classical correction, for a charge and its mirror image with the calculated dipole, takes out the repulsion of the hole's periodic images. Charges are Bader's, from critic2, and count the hole's own. They're only a rough guide to a shift, since a hole makes its atom's basin swell, and the border between two atoms of one element moves easily. So a species' gain of Bader electrons overstates what the hole draws from the slab, most of all where its atom is bonded to the surface. A bond here is a distance within about 0.4 Å of the sum of two covalent radii.", "scale": "The calculation gives only differences, so each functional is made to match one measured line of each element, which no shift depends on: O 1s at 539.9 eV in H2O gas (as given by Ozaki et al., 2016); Pt 4f7/2 at 71.07 eV from the Fermi level in platinum (as given by NIST Technical Note 1289).", "known_errors": "Our lab check was on faces of metals, clean and with atoms or small molecules. r²SCAN missed 19 measured shifts of the substrate's own top atoms by 0.07 eV on average, or 20% of their mean size (RPBE by 0.06 eV and PBEsol by 0.06 eV), and by 0.1 at most, and had the right sign in 15 of the 15 of 0.2 eV or more. It missed 34 binding energies by 0.20 eV on average, or 0.05% (RPBE by 0.26 eV and PBEsol by 0.27 eV), and by 0.7 at most. In a change of those from one species or surface to another it missed by 0.29 eV, or 23% of the changes' mean size. That met our own marks. On the molecules by which we chose the PAW files, r²SCAN's shifts differed on average from those of all-electron PySCF, whose whole core relaxes, by 0.03 eV for O (2%; 8 molecules; 0.05 eV in the final-state part alone) and 0.03 eV for Pt (2%; 3 molecules; 0.05 eV in the final-state part alone). In tests on Al, Cu or Ru, a line moved by 0.02 eV on average and 0.07 at most with the holes twice as far apart, at the same coverage (6 holes, in PBEsol); by 0.01 eV on average and 0.02 at most with a finer k-mesh (6 holes, in PBEsol); by 0.04 eV on average and 0.14 at most with a cutoff of 600 eV and exact projectors (6 holes, in r²SCAN). At the top of a tall species the holes' distance moved one by 0.11 eV. No thicker slab of a metal was tested. No shift of a surface species from a free molecule was checked against measurements, and such a one also has the error of the face's vacuum level. The lines are for this coverage, and include the field of the species in the other cells. In three PBEsol tests outside metals, a quarter of the coverage moved a line by 0.14 to 0.37 eV, or 14 to 27% of the species' change to the vacuum level. A line also depends on its structure: bonds 0.02 Å shorter moved one molecule's Hf 4f by 0.22 eV.", "substrate": {"about": "Its own lines are of a hole in a supercell of 64 atoms of the bulk crystal, at the slab's calculated lattice. The scales' crystals have lattices of their own, so even a pure metal's line can differ a little from the one that sets its scale.", "binding_energy_eV": {"Pt 4f7/2": {"r²SCAN": 71.06, "RPBE": 71.06, "PBEsol": 71.06}}, "clean_face's_work_function_eV": {"r²SCAN": 5.79, "RPBE": 5.53, "PBEsol": 5.84}, "work_function_with_the_species_in_r²SCAN_eV": 5.97}, "lines": [{"line": "O 1s", "atom": "O1", "which_is": "O, bonded to 3 Pt of the surface", "atoms_like_it_with_itself": 1, "bond_lengths_ang": {"surface Pt": [2.02, 2.03, 2.03]}, "height_over_the_clean_face's_outermost_heavy_atom_ang": 1.1, "binding_energy_eV": {"r²SCAN": 529.87, "RPBE": 530.03, "PBEsol": 530.26}, "shifts": [{"from": "free O3's O bonded to O", "eV": {"r²SCAN": -6.09, "RPBE": -6.01, "PBEsol": -5.68}, "initial-state_part_in_r²SCAN_eV": -0.54, "final-state_part_in_r²SCAN_eV": -5.55}], "in_r²SCAN": {"bader_charge_without_and_with_the_hole_e": [-0.71, -0.6], "species'_gain_of_bader_electrons_with_the_hole": 0.9, "correction_for_the_hole's_images_already_included_eV": 0.0}}, {"line": "O 1s", "atom": "O2", "which_is": "O in O2, bonded to O, and to 2 Pt of the surface", "atoms_like_it_with_itself": 1, "bond_lengths_ang": {"O": [1.39], "surface Pt": [2.12, 2.14]}, "height_over_the_clean_face's_outermost_heavy_atom_ang": 1.6, "binding_energy_eV": {"r²SCAN": 531.3, "RPBE": 531.44, "PBEsol": 531.66}, "shifts": [{"from": "free O3's O bonded to O", "eV": {"r²SCAN": -4.66, "RPBE": -4.6, "PBEsol": -4.28}, "initial-state_part_in_r²SCAN_eV": 0.68, "final-state_part_in_r²SCAN_eV": -5.34}], "in_r²SCAN": {"bader_charge_without_and_with_the_hole_e": [-0.35, -0.31], "species'_gain_of_bader_electrons_with_the_hole": 0.89, "correction_for_the_hole's_images_already_included_eV": 0.0}}, {"line": "O 1s", "atom": "O3", "which_is": "O in O2, bonded to O, and to Pt of the surface", "atoms_like_it_with_itself": 1, "bond_lengths_ang": {"O": [1.39], "surface Pt": [2.0]}, "height_over_the_clean_face's_outermost_heavy_atom_ang": 1.8, "binding_energy_eV": {"r²SCAN": 530.56, "RPBE": 530.66, "PBEsol": 530.84}, "shifts": [{"from": "free O3's O bonded to O", "eV": {"r²SCAN": -5.4, "RPBE": -5.38, "PBEsol": -5.1}, "initial-state_part_in_r²SCAN_eV": -0.39, "final-state_part_in_r²SCAN_eV": -5.01}], "in_r²SCAN": {"bader_charge_without_and_with_the_hole_e": [-0.31, -0.26], "species'_gain_of_bader_electrons_with_the_hole": 0.87, "correction_for_the_hole's_images_already_included_eV": 0.0}}, {"line": "Pt 4f7/2", "atom": "Pt4", "which_is": "surface Pt bonded to 9 Pt, and to O of the species", "atoms_like_it_with_itself": 6, "bond_lengths_ang": {"Pt": "2.70 to 3.06", "species O": [2.14]}, "height_over_the_clean_face's_outermost_heavy_atom_ang": 0.0, "binding_energy_eV": {"r²SCAN": 71.19, "RPBE": 71.14, "PBEsol": 71.13}, "shifts": [{"from": "the substrate's own line", "eV": {"r²SCAN": 0.13, "RPBE": 0.08, "PBEsol": 0.07}, "initial-state_part_in_r²SCAN_eV": 0.0, "final-state_part_in_r²SCAN_eV": 0.13}], "in_r²SCAN": {"bader_charge_without_and_with_the_hole_e": [0.16, 0.18], "range_of_the_like_atoms'_initial-state_shifts_from_this_one_eV": [0.0, 0.2], "correction_for_the_hole's_images_already_included_eV": 0.0}}], "agreement_of_the_functionals": {"shifts_whose_sign_they_agree_on": 3, "shifts_whose_sign_they_disagree_on": 0, "other_shifts_within_0.1_eV_of_zero_in_one_or_more": 1, "their_mean_span": "0.29 eV, or 7% of the shifts' mean size"}, "clean_face's_top_atoms'_binding_energies_in_r²SCAN_eV": ["Pt bonded to 9 Pt, 0.0 Å deep: 70.72", "Pt bonded to 12 Pt, 2.3 Å deep: 71.01"], "structure": {"about": "In Å, with z along the outward normal. The atoms with lines are numbered, and the rest of the species and the slab's nearest atoms follow.", "cell_ang": [[11.102, 0.0, 0.0], [-5.551, 9.615, 0.0], [0.0, 0.0, 19.0]], "atoms": ["O1 0.00 0.00 0.00", "O2 -4.17 2.87 0.41", "O3 -4.17 1.51 0.69", "Pt4 -2.72 3.30 -1.10", "Pt -4.18 0.60 -1.09", "Pt 1.50 0.84 -1.07", "Pt 0.00 -1.71 -1.08", "Pt -1.45 0.83 -1.15", "Pt -5.58 3.27 -1.11", "Pt -1.42 3.95 -3.38", "Pt -1.35 5.63 -1.13", "Pt -4.13 5.62 -1.19", "Pt 0.04 3.23 -1.15", "Pt -4.15 3.98 -3.45", "Pt -2.75 1.56 -3.37", "Pt 4.20 0.79 -1.18", "Pt -2.74 7.99 -1.16", "Pt -2.78 -1.71 -1.16"]}, "run_times": ["the ground state of a slab in VASP, in PBEsol and then RPBE and then r²SCAN (67 atoms): 2,037 s on 16 vCPUs (AMD EPYC).", "a core hole of a slab in VASP, in PBEsol and then RPBE and then r²SCAN, 4 runs (67 atoms): 1,046 to 1,772 s each on 16 vCPUs (AMD EPYC, Intel Xeon)."]}